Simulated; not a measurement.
{"formula": "BaBeNpN3", "space_group": "P-1", "property": "band gap", "method": {"name": "HSE06, without phonons or spin–orbit coupling", "program": "dft", "known_error": "We have no test on such magnets, and in our tests on four magnetic dioxides of actinides HSE06 missed the measured gap by 0.3 eV on average."}, "notes": ["The least direct gap is taken within one spin.", "Spin–orbit coupling, which is left out, splits a partly filled f shell, and may change this gap markedly.", "Coordinates of k are in the reciprocal axes of the conventional cell.", "The remaining notes are on the crystal's structure and ground state.", "A partly filled 5f shell has several states in r²SCAN, and a calculation can end in one that is up to 0.1 eV per atom above the lowest, with another gap and another ranking of the magnetic orders. An order of the 5f electrons can distort a crystal far more here than it really does: in our tests it strained a cubic one by 3.5%.", "The ground state's moments on neptunium are the spins alone, without the orbital moments that spin–orbit coupling brings. The real moments on neptunium, and their order, may be quite different, or they may vanish.", "r²SCAN puts the filled 5f levels of neptunium too high and the empty ones too low, so the real gap may be much wider than r²SCAN's.", "r²SCAN can choose the wrong magnetic order, or give one to a crystal that really has none."], "caution": "The crystal's structure or ground state is in some doubt; see the notes after the results.", "values": {"band_gap_eV": 1.95, "gap_type": "indirect", "valence_top_at": "zone-boundary point k = (0.5, 0.5, 0)", "conduction_bottom_at": "Γ", "least_direct_gap_eV": 2.15, "least_direct_gap_at": "Γ", "band_gap_with_spin_orbit_eV": null}, "structure": {"cell": {"a": 3.599, "b": 7.328, "c": 7.66, "alpha": 70.93, "beta": 88.38, "gamma": 88.32}, "sites": [["Ba", "2i", 0.2138, 0.2445, 0.2953], ["Be", "2i", 0.3049, 0.6121, 0.4445], ["Np", "2i", 0.2539, 0.1629, 0.8201], ["N", "2i", 0.2395, 0.8452, 0.3713], ["N", "2i", 0.2565, 0.8699, 0.9544], ["N", "2i", 0.3017, 0.4596, 0.6601]], "relaxed_in": "r²SCAN", "starting_structure": "a calculated one from the Alexandria database"}, "ground_state": {"method": "r²SCAN", "program": "dft", "energy_above_hull_meV_per_atom": 28, "band_gap_eV": 0.65, "band_gap_with_spin_orbit_eV": 0.51, "magnetic_order": "ferromagnetic", "kind_of_order_is_decided_in_this_method": false}, "notes_on_the_results": {"notes": ["Both edges belong to the majority spin.", "HSE06 with spin–orbit coupling isn't set up here for magnets. The change that the coupling makes in r²SCAN would leave a gap of 1.80 eV, but what it does to this partly filled shell there needn't hold in HSE06.", "The remaining notes are on the crystal's structure and ground state.", "The crystal's relaxation began in space group P2_1/m with 12 atoms in the primitive cell, and didn't keep that symmetry.", "The magnetic order is undecided, since an order that lay near or below parallel spins in rougher runs has no final run on this structure."]}, "run_times": {"this_property": ["HSE06 single point with band energies, 2 runs (12 atoms, 48 k-points, bands at 8 k-points, spin-polarised): 6.5 to 29 min each on 16 vCPUs (Intel Xeon).", "PBEsol+U single point, 3 runs (12 atoms, 16 k-points, spin-polarised): 19 s to 2.0 min each on 4 vCPUs (Intel Xeon), summing to 3.0 min.", "PBEsol+U search for the lowest filling of the orbitals (12 atoms, 16 k-points, spin-polarised, light settings): 3.1 min on 4 vCPUs (Intel Xeon).", "Together these used 9.9 vCPU-hours."]}}